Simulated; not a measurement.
{"formula": "LiScO2", "space_group": "I4_1/amd", "property": "point defect", "of": {"defect": "Li on Sc's site"}, "method": {"name": "HSE06 supercell at one k-point, with the atoms held where r²SCAN left them after a search in PBEsol, and corrected for its size", "program": "VASP 6.6.1, with our DFT code for the band gap and the permittivities, and pydefect 0.10.1 for the correction", "known_error": "This sort of defect wasn't checked systematically, but donors' levels deeper than 0.1 eV were 0.3 eV from measured ones on average, and anion vacancies' 0.5 eV; it binds localised holes less deeply than our study in r²SCAN, by up to 2 eV in the widest gaps."}, "notes": ["Charges from +2 to −2 were calculated, in a supercell of 96 atoms whose images lie 10.0 Å apart. There, at one mean-value k-point, away from Γ, VASP relaxed 16 defect structures with PBEsol, and then, with r²SCAN, the best at each charge that the defect held. A relaxation stops, often at its first step in the second functional, once it is predicted to gain under 4 meV more in the first or 8 meV in the second, and that gain is counted. One that runs out of steps may have up to 50 meV left. The size correction (after Kumagai and Oba) uses a static permittivity of 17 to 35 by axis.", "This Li has no valence electron left to give once the defect's charge is −2, so at +2 the further holes are on the host's atoms. Only the nearest neighbours are listed, so longer bonds may be left out.", "The remaining notes are on the crystal's structure and ground state.", "The gap in r²SCAN is typically 20 to 30% too narrow, by our tests."], "caution": "Some of these results are doubtful; see the notes after them.", "structure": {"origin_choice": 2, "cell": {"a": 4.18, "c": 9.277}, "sites": [["Li", "4a", 0, 0.75, 0.125], ["Sc", "4b", 0, 0.25, 0.375], ["O", "8e", 0, 0.25, 0.1461]], "relaxed_in": "r²SCAN", "starting_structure": "a calculated one from the Materials Project"}, "values": {"host_band_gap_eV": 5.75, "stable_charges": [2, 1, -2], "further_charges_may_be_stable": true, "transition_levels": [{"charges": "+2/+1", "above_valence_band_eV": 0.96, "below_conduction_band_eV": 4.8}, {"charges": "+1/-2", "above_valence_band_eV": 0.96, "below_conduction_band_eV": 4.8}]}, "ground_state": {"method": "r²SCAN", "program": "our DFT code", "energy_above_hull_meV_per_atom": 0, "magnetic_order": "none"}, "notes_on_the_results": {"notes": ["VASP then ran HSE06 on five of the defect's structures and on the perfect cell, with the atoms held. Those are the states that were stable in r²SCAN or might become so, and the hybrid hasn't tested any other charge. The valence-band top is the perfect cell's highest level, moved by r²SCAN's step from its k-point to the true top, and the gap of 5.8 eV is HSE06's by our DFT code.", "As the Fermi level rises through the gap, the defect's charge goes from +2 to +1, then −2. (+2/+1) lies 0.96 eV above the valence-band top and 4.80 eV below the conduction-band bottom. (+1/−2) lies 0.96 eV above the valence-band top and 4.80 eV below the conduction-band bottom. It takes more than one electron at once (negative U), and there the charge 0 lies 0.18 eV higher and −1 lies 0.07 eV higher.", "Counting from the valence-band top, the study from r²SCAN's energies, in the same gap, has (+2/−1) unsettled at 0.71 eV; (−1/−2) at 1.33 eV. That study's energy at a charge of −1 isn't plain r²SCAN's, whose self-interaction tends to spread a carrier. The trapped hole's energy is taken from its orbital, as calculated in the same structure without that carrier.", "At a charge of −2, it has 6 O at 2.15 to 2.24 Å, where Sc had 6 O at 2.11 Å. At a charge of +1, with one unpaired electron and 79% of the atoms' spin on two O, it has 5 O at 1.85 to 2.21 Å, where Sc had 6 O at 2.11 Å (of which 1 O is now 2.60 Å away), and lies 0.6 Å off the site, and one O atom has moved 1.5 Å off its site, and two O have formed a bond of 1.38 Å. At a charge of +2, it has 4 O at 1.84 to 1.94 Å, where Sc had 6 O at 2.11 Å (of which 2 O are now 2.39 to 2.42 Å away), and lies 0.7 Å off the site, and one O atom has moved 1.6 Å towards the defect's site, and two O have formed a bond of 1.48 Å.", "At a charge of +2, HSE06 leaves a force of 1.1 eV/Å, net of any in the perfect cell, on an atom, so that state might gain up to some tenths of an eV by relaxing. With self-interaction taken out, the study in r²SCAN traps a hole 1.33 eV from the valence-band top, at a charge of −1. Methods can differ by half an eV or more on such a carrier, even on one structure.", "HSE06 often makes so wide a gap too narrow, by a few tenths of an eV or, in the widest, by over 2 eV, so levels may lie further from one edge or both than is given, and one just inside the true gap may be missed.", "The remaining notes are on the crystal's structure and ground state.", "Learned potentials relaxed some other structures of this formula and put them higher, and DFT didn't calculate them, so one may still be lower."]}, "run_times": {"this_property": ["Our DFT code, r²SCAN single point (8 atoms, 128 k-points): 4 s on 4 vCPUs (Intel Xeon 6975P-C).", "Our DFT code, HSE06 single point with band energies (8 atoms, 75 k-points, bands at 2 k-points): 14 s on 16 vCPUs (Intel Xeon).", "Our DFT code, r²SCAN single point with band energies (8 atoms, 245 k-points, bands at 4 k-points): 10 s on 4 vCPUs (Intel Xeon).", "Our DFT code, r²SCAN DFPT Γ-point phonons, permittivity and Born charges with their ground state (8 atoms, 128 k-points, further k-points of its own for the field's response): 22 s on 4 vCPUs (AMD EPYC).", "pydefect, finite-size charge corrections, 27 runs: 2 to 11 s each on 4 vCPUs (AMD EPYC), summing to 95 s.", "Its runs, timed or not, include those on the perfect crystal, and the semilocal search for the defect's structures."]}}